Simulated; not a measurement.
{"series": "Al0.67Sc0.33N with 2 X on cation sites and 2 Si on cation sites, in a cell of 48 formula units, stress-free", "what_changes": "the element X", "about": "These values are gathered from the members' own records, and the series may have further members that aren't given here. A pair of members is compared in the methods that have both. The methods disagree on it if two put it in opposite orders, each by more than any stated margin, and it's otherwise too close to tell if one is within that margin. Signs are counted likewise. A percentage is null where the mean size is within the margin. Agreement between methods doesn't show that they're right.", "quantities": [{"quantity": "the rock salt phase's energy over the wurtzite phase's, in meV per formula unit", "methods_and_checks": ["DFT, from structures that the learned potential PET-MAD proposed. Each semilocal functional has its own relaxations, and any other method is a single point on those of r²SCAN+rVV10. Rock salt's cations are always quasi-random. The nearest checks against measurements follow, for r²SCAN+rVV10. The dopant's share past which rock salt is lower than wurtzite, against where it first appears in films: 33% off on 4 values (mark 25%). This missed our marks. It's 49% against 35 to 40% in AlScN, 37% against 58% in ZnMgO, and 19% against 30% in AlCrN."], "members": [{"member": "Mg", "r²SCAN+rVV10": 111.9, "r²SCAN": 157.2, "PBEsol": 37.3, "LDA": 13.0, "HSE06": 120.9}, {"member": "Ca", "r²SCAN+rVV10": 137.2, "r²SCAN": 182.4, "PBEsol": 62.8, "LDA": 39.0, "HSE06": 149.0}, {"member": "Zn", "r²SCAN+rVV10": 141.6, "r²SCAN": 187.4, "PBEsol": 67.2, "LDA": 44.9, "HSE06": 150.9}], "agreement": {"margin": 2.0, "all methods": {"on_each_member's_sign": {"agree": 3, "disagree": 0}, "on_each_pair's_order": {"agree": 2, "disagree": 0, "too_close_to_tell": 1}}, "r²SCAN against r²SCAN+rVV10": {"on_each_member's_sign": {"agree": 3, "disagree": 0}, "on_each_pair's_order": {"agree": 3, "disagree": 0}, "mean_difference": 45.4, "mean_absolute_difference_as_percent_of_the_mean_size": 34.9, "mean_absolute_difference_in_changes_between_members_as_percent_of_their_mean_size": 2.0}, "PBEsol against r²SCAN+rVV10": {"on_each_member's_sign": {"agree": 3, "disagree": 0}, "on_each_pair's_order": {"agree": 3, "disagree": 0}, "mean_difference": -74.5, "mean_absolute_difference_as_percent_of_the_mean_size": 57.2, "mean_absolute_difference_in_changes_between_members_as_percent_of_their_mean_size": 0.7}, "LDA against r²SCAN+rVV10": {"on_each_member's_sign": {"agree": 3, "disagree": 0}, "on_each_pair's_order": {"agree": 3, "disagree": 0}, "mean_difference": -97.9, "mean_absolute_difference_as_percent_of_the_mean_size": 75.2, "mean_absolute_difference_in_changes_between_members_as_percent_of_their_mean_size": 7.4}, "HSE06 against r²SCAN+rVV10": {"on_each_member's_sign": {"agree": 3, "disagree": 0}, "on_each_pair's_order": {"agree": 2, "disagree": 0, "too_close_to_tell": 1}, "mean_difference": 10.0, "mean_absolute_difference_as_percent_of_the_mean_size": 7.7, "mean_absolute_difference_in_changes_between_members_as_percent_of_their_mean_size": 9.4}}}, {"quantity": "the wurtzite phase's gap, in eV", "methods_and_checks": ["DFT, from structures that the learned potential PET-MAD proposed. Each semilocal functional has its own relaxations, and any other method is a single point on those of r²SCAN+rVV10. The gap counts a defect's level. The nearest checks against measurements follow. The HSE06 gap, against AlScN, AlBN, AlYN and ZnMgO films: 12% off on 13 values (mark 10%); the changes are 39% off; 7 of 8 go the right way. This missed our marks."], "members": [{"member": "Mg", "r²SCAN+rVV10": 3.48, "r²SCAN": 3.51, "PBEsol": 3.03, "LDA": 3.0, "HSE06": 4.36}, {"member": "Ca", "r²SCAN+rVV10": 3.26, "r²SCAN": 3.28, "PBEsol": 2.85, "LDA": 2.83, "HSE06": 4.15}, {"member": "Zn", "r²SCAN+rVV10": 3.31, "r²SCAN": 3.34, "PBEsol": 2.89, "LDA": 2.85, "HSE06": 4.2}], "agreement": {"margin": 0.03, "all methods": {"on_each_member's_sign": {"agree": 3, "disagree": 0}, "on_each_pair's_order": {"agree": 2, "disagree": 0, "too_close_to_tell": 1}}, "r²SCAN against r²SCAN+rVV10": {"on_each_member's_sign": {"agree": 3, "disagree": 0}, "on_each_pair's_order": {"agree": 3, "disagree": 0}, "mean_difference": 0.0267, "mean_absolute_difference_as_percent_of_the_mean_size": 0.8, "mean_absolute_difference_in_changes_between_members_as_percent_of_their_mean_size": 4.5}, "PBEsol against r²SCAN+rVV10": {"on_each_member's_sign": {"agree": 3, "disagree": 0}, "on_each_pair's_order": {"agree": 3, "disagree": 0}, "mean_difference": -0.427, "mean_absolute_difference_as_percent_of_the_mean_size": 12.7, "mean_absolute_difference_in_changes_between_members_as_percent_of_their_mean_size": 18.2}, "LDA against r²SCAN+rVV10": {"on_each_member's_sign": {"agree": 3, "disagree": 0}, "on_each_pair's_order": {"agree": 2, "disagree": 0, "too_close_to_tell": 1}, "mean_difference": -0.457, "mean_absolute_difference_as_percent_of_the_mean_size": 13.6, "mean_absolute_difference_in_changes_between_members_as_percent_of_their_mean_size": 22.7}, "HSE06 against r²SCAN+rVV10": {"on_each_member's_sign": {"agree": 3, "disagree": 0}, "on_each_pair's_order": {"agree": 3, "disagree": 0}, "mean_difference": 0.887, "mean_absolute_difference_as_percent_of_the_mean_size": 26.5, "mean_absolute_difference_in_changes_between_members_as_percent_of_their_mean_size": 4.5}}}, {"quantity": "the barrier to uniform reversal by the layered hexagonal structure, in meV per formula unit", "methods_and_checks": ["DFT, from structures that the learned potential PET-MAD proposed. Each semilocal functional has its own relaxations, and any other method is a single point on those of r²SCAN+rVV10. A barrier is its top over the starting state, so it leaves out the larger climb from any lower structure on the way. Barriers have no measured values. The nearest checks against measurements follow, for r²SCAN+rVV10. The steepest slope of a uniform reversal's energy against its polarisation, in stress-free cells, against alloy films' coercive fields: 4.0 times as large on 9 values (mark 50%). This missed our marks. In clamped AlScN it's 6 times. Films switch by nuclei and moving walls. That slope's relative changes, against those of coercive fields: the changes are 39% off; 12 of 14 go the right way. This met our marks."], "members": [{"member": "Mg", "r²SCAN+rVV10": 82.9, "r²SCAN": 92.1, "PBEsol": 55.1, "LDA": 48.0, "HSE06": 82.0}, {"member": "Ca", "r²SCAN+rVV10": 94.0, "r²SCAN": 103.1, "PBEsol": 66.1, "LDA": 59.1, "HSE06": 93.8}, {"member": "Zn", "r²SCAN+rVV10": 89.2, "r²SCAN": 98.8, "PBEsol": 59.8, "LDA": 52.6, "HSE06": 88.3}], "agreement": {"margin": 2.0, "all methods": {"on_each_member's_sign": {"agree": 3, "disagree": 0}, "on_each_pair's_order": {"agree": 3, "disagree": 0}}, "r²SCAN against r²SCAN+rVV10": {"on_each_member's_sign": {"agree": 3, "disagree": 0}, "on_each_pair's_order": {"agree": 3, "disagree": 0}, "mean_difference": 9.3, "mean_absolute_difference_as_percent_of_the_mean_size": 10.5, "mean_absolute_difference_in_changes_between_members_as_percent_of_their_mean_size": 4.5}, "PBEsol against r²SCAN+rVV10": {"on_each_member's_sign": {"agree": 3, "disagree": 0}, "on_each_pair's_order": {"agree": 3, "disagree": 0}, "mean_difference": -28.4, "mean_absolute_difference_as_percent_of_the_mean_size": 32.0, "mean_absolute_difference_in_changes_between_members_as_percent_of_their_mean_size": 14.4}, "LDA against r²SCAN+rVV10": {"on_each_member's_sign": {"agree": 3, "disagree": 0}, "on_each_pair's_order": {"agree": 3, "disagree": 0}, "mean_difference": -35.5, "mean_absolute_difference_as_percent_of_the_mean_size": 40.0, "mean_absolute_difference_in_changes_between_members_as_percent_of_their_mean_size": 15.3}, "HSE06 against r²SCAN+rVV10": {"on_each_member's_sign": {"agree": 3, "disagree": 0}, "on_each_pair's_order": {"agree": 3, "disagree": 0}, "mean_difference": -0.667, "mean_absolute_difference_as_percent_of_the_mean_size": 0.8, "mean_absolute_difference_in_changes_between_members_as_percent_of_their_mean_size": 6.3}}}, {"quantity": "the barrier on the lowest free path found, in meV per formula unit", "methods_and_checks": ["DFT, from structures that the learned potential PET-MAD proposed. Each semilocal functional has its own relaxations, and any other method is a single point on those of r²SCAN+rVV10. A barrier is its top over the starting state, so it leaves out the larger climb from any lower structure on the way. On a free path the rows of atoms needn't reverse in step, so its barrier depends on the cell's size. The main method is r²SCAN+rVV10. The other methods have only the saddle that is highest in the main one. Barriers have no measured values. The nearest checks against measurements follow, for r²SCAN+rVV10. The steepest slope of a uniform reversal's energy against its polarisation, in stress-free cells, against alloy films' coercive fields: 4.0 times as large on 9 values (mark 50%). This missed our marks. In clamped AlScN it's 6 times. Films switch by nuclei and moving walls. That slope's relative changes, against those of coercive fields: the changes are 39% off; 12 of 14 go the right way. This met our marks."], "members": [{"member": "Mg", "note": "Its own record lists a doubt. In LDA no saddle was found near the free path's top, so it has no value there.", "r²SCAN+rVV10": 61.8, "r²SCAN": 59.4, "PBEsol": 60.4, "HSE06": 59.7}, {"member": "Ca", "r²SCAN+rVV10": 58.2, "r²SCAN": 54.7, "PBEsol": 56.3, "LDA": 58.2, "HSE06": 53.5}, {"member": "Zn", "note": "Its own record lists a doubt. In LDA no saddle was found near the free path's top, so it has no value there.", "r²SCAN+rVV10": 68.0, "r²SCAN": 65.5, "PBEsol": 64.4, "HSE06": 64.8}], "agreement": {"margin": 2.0, "all methods": {"on_each_member's_sign": {"agree": 3, "disagree": 0}, "on_each_pair's_order": {"agree": 3, "disagree": 0}}, "r²SCAN against r²SCAN+rVV10": {"on_each_member's_sign": {"agree": 3, "disagree": 0}, "on_each_pair's_order": {"agree": 3, "disagree": 0}, "mean_difference": -2.8, "mean_absolute_difference_as_percent_of_the_mean_size": 4.5, "mean_absolute_difference_in_changes_between_members_as_percent_of_their_mean_size": 11.2}, "PBEsol against r²SCAN+rVV10": {"on_each_member's_sign": {"agree": 3, "disagree": 0}, "on_each_pair's_order": {"agree": 3, "disagree": 0}, "mean_difference": -2.3, "mean_absolute_difference_as_percent_of_the_mean_size": 3.7, "mean_absolute_difference_in_changes_between_members_as_percent_of_their_mean_size": 22.4}, "HSE06 against r²SCAN+rVV10": {"on_each_member's_sign": {"agree": 3, "disagree": 0}, "on_each_pair's_order": {"agree": 3, "disagree": 0}, "mean_difference": -3.33, "mean_absolute_difference_as_percent_of_the_mean_size": 5.3, "mean_absolute_difference_in_changes_between_members_as_percent_of_their_mean_size": 26.5}}}, {"quantity": "the polarisation that reverses by the layered hexagonal structure, in μC/cm²", "methods_and_checks": ["DFT, from structures that the learned potential PET-MAD proposed. Each semilocal functional has its own relaxations, and any other method is a single point on those of r²SCAN+rVV10. The nearest checks against measurements follow, for r²SCAN+rVV10. The polarisation, against the remanent one of AlScN, AlBN, AlYN, AlGdN, GaScN and ZnMgO films: 7% off on 15 values (mark 10%); the changes are 37% off; 6 of 6 go the right way. This met our marks."], "members": [{"member": "Mg", "r²SCAN+rVV10": 111.7, "r²SCAN": 112.4, "PBEsol": 109.9, "LDA": 110.2}, {"member": "Ca", "r²SCAN+rVV10": 110.9, "r²SCAN": 111.5, "PBEsol": 109.4, "LDA": 109.8}, {"member": "Zn", "r²SCAN+rVV10": 112.6, "r²SCAN": 113.3, "PBEsol": 111.0, "LDA": 111.4}], "agreement": {"margin": 0.3, "all methods": {"on_each_member's_sign": {"agree": 3, "disagree": 0}, "on_each_pair's_order": {"agree": 3, "disagree": 0}}, "r²SCAN against r²SCAN+rVV10": {"on_each_member's_sign": {"agree": 3, "disagree": 0}, "on_each_pair's_order": {"agree": 3, "disagree": 0}, "mean_difference": 0.667, "mean_absolute_difference_as_percent_of_the_mean_size": 0.6, "mean_absolute_difference_in_changes_between_members_as_percent_of_their_mean_size": 5.9}, "PBEsol against r²SCAN+rVV10": {"on_each_member's_sign": {"agree": 3, "disagree": 0}, "on_each_pair's_order": {"agree": 3, "disagree": 0}, "mean_difference": -1.63, "mean_absolute_difference_as_percent_of_the_mean_size": 1.5, "mean_absolute_difference_in_changes_between_members_as_percent_of_their_mean_size": 17.6}, "LDA against r²SCAN+rVV10": {"on_each_member's_sign": {"agree": 3, "disagree": 0}, "on_each_pair's_order": {"agree": 3, "disagree": 0}, "mean_difference": -1.27, "mean_absolute_difference_as_percent_of_the_mean_size": 1.1, "mean_absolute_difference_in_changes_between_members_as_percent_of_their_mean_size": 23.5}}}]}